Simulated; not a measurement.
{"property": "binding of a point defect to a dislocation", "host": "AlAs", "host_structure": "zinc-blende", "dislocation": "perfect 60° dislocation", "burgers_vector": "1/2⟨110⟩, 4.02 Å long", "line": "⟨110⟩", "glide_plane": "{111}", "core": "Al core", "form": "glide set, with a 5/7 ring and a single period (rings as seen along the line)", "defect": "Cd in place of Al", "series": ["Substitutes for Al, and its vacancy, at the perfect 60° dislocation (Al core) in AlAs, by defect", "Cd in place of Al at the dislocations of AlAs, by dislocation"], "definition": "The defect's energy in the perfect crystal less that at its best place found at the core, each over the same cell without it, so that a positive value means attraction. The defect is defined by the atoms added and removed, and may take any shape. The main value has the Fermi level at the middle of each method's own gap, and on each side the charge that HSE06 makes stable there, among those found. The cores' own bands keep their filling.", "cell": "A periodic cell of 576 atoms, 16.1 Å long along the line, has two straight dislocations of opposite sign. Each lies 20 Å from the nearest other, and the cell was strained to cancel its mean stress, except along the line. They were begun undissociated, and the cell is too small for widely split partials. The two cores are chemically unlike, and can carry opposite charges, which shifts each one's electrostatic potential. One dislocation takes the defect.", "method": "Plane-wave PAW DFT in our DFT code, at 0 K, with no vibrations or spin–orbit coupling. Every run has a cutoff of 330 eV (the middle of its fade, and below the program's default for many elements), with our DFT code's larger frozen core for As, and Gaussian smearing of 0.01 eV. r²SCAN relaxed the structures, at its own lattice. The values in HSE06 and a dielectric-dependent r²SCAN hybrid (12.1% exact exchange, which is 1/ε∞ in r²SCAN) are single points on those. Each supercell's energy follows our DFT code's search for lower electronic states, magnetic ones included. The reference is a perfect supercell of 576 atoms with the same length along the line. Forces are under 0.02 eV/Å, at the k-point (¼, ¼, ¼). Charged cells have Kumagai and Oba's correction, with r²SCAN's static permittivity (a mean of 10.3), and the two cells are aligned by the potential at the atoms farthest from the cores. A charge counts only where our own test finds its carriers bound to the defect, and not spread through the cell or along a core. A carrier that only a hybrid's own relaxation would trap is missed.", "search": "At the core the learned potential PET-MAD made 56 relaxations, from unlike sites and from random leaps. At each charge of the main search another learned potential relaxed 36 starts. DFT relaxed 19 structures: the lowest of those and some sites picked for their strain or bonding, and at other charges its own lowest and some with a bond opened. The perfect crystal was searched likewise, with 5 in DFT.", "known_errors": "This kind of calculation missed its small check against measurements. In Si, r²SCAN binds neutral O 44% and neutral B 90% more strongly than measured, and neutral Au 53% more weakly, though measurements average over sites. A weaker check of sites, mostly against images of nitride alloys, passed with 9 of 10: in eight cases in GaN, AlN and diamond (four from one experiment) r²SCAN puts the solute on the observed side of the core, as its size alone would, and in GaN it picks the dislocation that gathers more Al, but not the one that gathers more Mg. Binding energies in other hosts, and the charge levels, are unchecked. In 15 repeats, a cell with 1.8 times the atoms changed r²SCAN's binding by 0.025 eV (3%) on average, and by up to 0.08 eV (20%) for a charged dopant in GaAs. In 5, a longer line changed it by 0.016 eV (1%) on average. In 29 random cases, two searches from different seeds, one twice as wide and neither with exchanges of atoms, gave main values within 0.05 eV in 25. For a vacancy and an interstitial in SiC they differed by 0.6 and 0.7 eV (19 and 66%). In 6 cases the energy at some charge differed by over 0.1 eV, so the other charges and the levels are less sure. On 67 bindings in 14 semiconductors, r²SCAN in VASP differed by 0.024 eV (2%) on average, and at most by 0.18 eV (43%), for Cu in InP. That leaves out five in which VASP ended in another spin state, and those in which it gave no value. In 58 tests of r²SCAN, PBEsol and RPBE on small cells, these settings gave forces within 0.5% of those at 600 eV with the default cores.", "doubts": ["A charged defect's binding here includes the electrostatic potential of a charged line, which depends on the distance to the other core, and in a real crystal on its screening."], "charge": {"at_the_core": -1, "in_the_perfect_crystal": -1}, "binding_energy_eV": {"r²SCAN": 1.05, "HSE06": 1.0, "dielectric-dependent r²SCAN hybrid": 1.01}, "agreement": "All find attraction. They span 0.05 eV, or 5% of their mean size.", "by_charge": {"+3": {"r²SCAN at the core": "leaves holes in a band", "r²SCAN in the perfect crystal": "not calculated"}, "+1": {"r²SCAN at the core": "3 As + 3 Al at 2.60–3.21 Å, 0.0 μB", "r²SCAN in the perfect crystal": "leaves holes in a band"}, "0": {"r²SCAN at the core": "3 As + 2 Al at 2.64–3.24 Å, 1.0 μB", "r²SCAN in the perfect crystal": "4 As at 2.59–2.64 Å, 1.0 μB", "binding_eV": {"r²SCAN": 1.14}}, "−1": {"r²SCAN at the core": "2 As + 2 Al at 2.54–2.92 Å, 0.0 μB", "r²SCAN in the perfect crystal": "4 As at 2.60 Å, 0.0 μB", "binding_eV": {"r²SCAN": 1.05, "HSE06": 1.0}}}, "charge_levels": {"about": "Transitions between the charges that count, in eV above the perfect crystal's valence edge, so with no shallow, hydrogen-like ones. HSE06 has only the charges that r²SCAN makes stable, or nearly so, in or near its gap, at the core or in the crystal. The core's are given only within the window in which the clean core stays neutral, as judged by the clean array's bands and by opening or forming a bond to trap two carriers, with like trials of one.", "r²SCAN": {"crystal's_gap": 1.81, "in_the_perfect_crystal": {"0/−1": 0.15}, "window": [0.4, 1.21], "at_the_core": {"+1/−1": 0.51}, "binding_eV_with_the_Fermi_level_at_the_window's_ends": [1.27, 1.05]}, "HSE06": {"crystal's_gap": 2.09, "in_the_perfect_crystal": {"0/−1": 0.19}, "window": [0.43, 1.48], "at_the_core": {"+1/−1": 0.74}, "binding_eV_with_the_Fermi_level_at_the_window's_ends": [1.62, 1.0]}}, "by_place": {"about": "r²SCAN's binding at each unlike place that it relaxed, with the charge −1 there and in the perfect crystal.", "columns": ["x from the core's middle (Å)", "y", "the clean site's volume (% over the crystal's)", "nearest atoms", "binding (eV)"], "rows": [[-0.2, 0.8, 18.6, "2 As + 2 Al at 2.54–2.92 Å", 1.05], [-1.4, -2.8, 8.4, "4 As at 2.62–2.71 Å", 0.72], [2.2, 0.6, 0.7, "3 As + 2 Al at 2.55–3.11 Å", 0.37], [-1.6, 3.9, -6.5, "4 As + 1 Al at 2.55–3.07 Å", 0.3], [-0.1, 0.8, 18.6, "3 As + 3 Al at 2.66–3.28 Å", 0.16], [-9.5, -9.4, 0.1, "4 As at 2.60–2.61 Å", -0.02, "between the dislocations"]]}, "structures_in_r²SCAN": {"about": "Of the main states. Atoms are given in Å from the guest, with z along the line, and at the core y normal to {111}. The crystal's nearest neighbours are 2.46 Å apart. A Löwdin charge depends on its basis, and suits only a comparison of the two places.", "clean_core": {"period_ang": 4.02, "in_8.03_ang_of_line": {"rings_of_3_4_5_or_7_atoms": {"5": 2, "7": 6}, "atoms_without_their_four_usual_neighbours": {"Al bonded to 1 Al and 2 As": 2, "Al bonded to 1 Al and 3 As": 2}}, "shortest_and_longest_bonds_ang": {"Al–As": [2.38, 2.64], "Al–Al": [2.53, 2.53]}, "least_and_greatest_bond_angle_deg": [92, 141]}, "at_the_core": {"ang_from_the_core's_middle": 0.8, "side": "the extra half-plane's (compressed)", "clean_site's_Voronoi_volume_percent_over_the_crystal's": 18.6, "clean_site's_neighbours": {"Al": 1, "As": 2}, "electron's_potential_energy_at_the_clean_site_over_the_far_atoms'_eV": -0.04, "nearest_atoms": "2 As + 2 Al at 2.54–2.92 Å", "ang_off_its_site": 0.52, "host_atoms_that_moved_over_0.3_bonds": 0, "Lowdin_charge_e": 1.18, "moment_added_to_the_cell_muB": 0.0, "charge_correction_eV": 0.07, "atoms": ["Cd 0.00 0.00 0.00", "As -2.14 -1.13 -0.76", "Al 2.53 0.03 0.47", "As -0.31 2.26 -1.44", "Al 0.16 0.11 2.91", "Al -3.27 -0.26 1.19", "Al -1.44 3.18 0.56", "As -0.37 2.47 2.61", "Al -1.35 -3.45 -0.40", "As 3.24 -1.02 -1.70", "As 2.96 2.42 0.48", "As -1.96 -1.03 3.22", "Al 1.88 3.22 -1.52", "Al -3.23 -0.20 -2.79", "As -3.63 2.19 0.88", "Al -0.04 0.29 -4.36", "As 3.55 -1.13 2.30", "Al 2.37 0.02 -3.72"]}, "in_the_perfect_crystal": {"nearest_atoms": "4 As at 2.60 Å", "ang_off_its_site": 0.0, "host_atoms_that_moved_over_0.3_bonds": 0, "Lowdin_charge_e": 1.29, "moment_added_to_the_cell_muB": 0.0, "charge_correction_eV": 0.08, "atoms": ["Cd 0.00 0.00 0.00", "As 1.23 -0.87 2.12", "As 1.23 -0.87 -2.12", "As -2.45 -0.87 0.00", "As 0.00 2.60 0.00", "Al 0.02 -0.02 4.02", "Al 0.02 -0.02 -4.03", "Al -3.50 -0.02 2.00", "Al -1.15 3.31 2.00", "Al 2.31 3.31 0.00", "Al -2.35 -3.28 0.00", "Al -3.50 -0.02 -2.00", "Al -1.15 3.31 -2.00", "Al 3.49 -0.02 2.03", "Al 3.49 -0.02 -2.03", "Al 1.18 -3.28 2.03", "Al 1.18 -3.28 -2.03"]}}, "run_times": ["r²SCAN relaxation of the host alone in the dipole's cell, with a search for lower electronic states, in our DFT code (576 atoms): 31 s on one H100.", "a search of a defect's sites and shapes, with the learned potential PET-MAD, 2 runs (576 atoms): 244 to 379 s each on 16 vCPUs (AMD EPYC 9755).", "r²SCAN relaxation of the defect in the dipole's cell, with a search for lower electronic states, in our DFT code, 19 runs (576 atoms): 31 to 232 s each on one H100.", "relaxations with a learned potential, and not DFT, 7 runs (576 atoms): 3 to 7 s each on one shared H100.", "r²SCAN relaxation of the host after the guest has left, in the dipole's cell, with a search for lower electronic states, in our DFT code, 7 runs (576 atoms): 30 to 52 s each on one H100.", "HSE06 single point of the defect in the dipole's cell, with a search for lower electronic states, in our DFT code, 2 runs (576 atoms): 49 to 51 s each on one H100.", "HSE06 single point of the host alone in the dipole's cell, with a search for lower electronic states, in our DFT code (576 atoms): 49 s on one H100.", "r²SCAN relaxation of carriers that the clean core traps, in the dipole's cell, with a search for lower electronic states, in our DFT code, 6 runs (576 atoms): 59 to 169 s each on one H100.", "HSE06 single point of carriers that the clean core traps, in the dipole's cell, with a search for lower electronic states, in our DFT code, 3 runs (576 atoms): 52 to 53 s each on one H100.", "dielectric-dependent r²SCAN hybrid single point of the defect in the dipole's cell, with a search for lower electronic states, in our DFT code (576 atoms): 70 s on one H100.", "dielectric-dependent r²SCAN hybrid single point of the host alone in the dipole's cell, with a search for lower electronic states, in our DFT code (576 atoms): 70 s on one H100.", "r²SCAN relaxation of the host alone in the perfect supercell, with a search for lower electronic states, in our DFT code (576 atoms): 24 s on one H100.", "r²SCAN relaxation of the defect in the perfect supercell, with a search for lower electronic states, in our DFT code, 5 runs (576 atoms): 27 to 72 s each on one H100.", "HSE06 single point of the defect in the perfect supercell, with a search for lower electronic states, in our DFT code, 2 runs (576 atoms): 50 to 62 s each on one H100.", "HSE06 single point of the host alone in the perfect supercell, with a search for lower electronic states, in our DFT code (576 atoms): 50 s on one H100.", "dielectric-dependent r²SCAN hybrid single point of the defect in the perfect supercell, with a search for lower electronic states, in our DFT code (576 atoms): 69 s on one H100.", "dielectric-dependent r²SCAN hybrid single point of the host alone in the perfect supercell, with a search for lower electronic states, in our DFT code (576 atoms): 72 s on one H100."]}